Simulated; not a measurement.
{"series": "Wet etching of WO₂(OH)–OWO₂OH, with 4 further water molecules", "what_changes": "the etchant", "about": "These values are gathered from the members' own records, and the series may have further members that aren't given here. A pair of members is compared in the methods that have both. The methods disagree on it if two put it in opposite orders, each by more than any stated margin, and it's otherwise too close to tell if one is within that margin. Signs are counted likewise. A percentage is null where the mean size is within the margin. Agreement between methods doesn't show that they're right.", "quantities": [{"quantity": "the free-energy barrier at 25 °C, in kJ/mol, as the largest rise from the separate reactants, their complex or an intermediate", "methods_and_checks": ["Each cluster is a free molecule, whose name gives the bond that breaks after a dash, or as atoms 1 and 2 of its SMILES, and one step's rate isn't a film's etch rate. The functionals' values are def2-TZVPD single points by PySCF 2.15.1, in SMD water unless another continuum is named, on B3LYP-D4's structures, which a learned potential proposed, and with B3LYP-D4's vibrations. Any CCSD(T) is Psi4 1.11's DLPNO, with MP2's correction to the basis limit and ωB97M-V's solvation. The separate reactants are the cluster alone, and the etchant with its waters, each at 1 mol/L but for water, which is pure. Every method's barrier is along the path whose top is the lowest found by ωB97M-V, though it may start from a minimum beside that path, and every method's highest free energy is on that same path, which needn't be the lowest by the other methods. These calculations missed their check against measurements. ωB97M-V's barriers are 13 kJ/mol (17%) off on average for molecules in water, and order 49 of 53 clearly different pairs rightly, but its differences are about as far off as the measured ones are large. Against films' etch rates it's 27 kJ/mol (30%) off for Si, Ge and their compounds, and 44 (54%) too low for metals' oxides. It orders only 24 of 35 clear pairs of films rightly, and wrongly makes nitride faster than silica in dilute HF, and Ge slower than Si in H₂O₂.", "A metal starts with at most four neighbours here, fewer than it has in many solids, and so may react far more easily than its film. Its levels include its uptake of water, which is taken to be fast, so they aren't like for like with a nonmetal's. It can take up only the case's own few waters, which it shares with any second metal, so it may still have too few.", {"for": ["OH⁻", "H₃O⁺ (hydrolysis)"], "about": "Water's own path also runs in such a bath, so a barrier above water's doesn't mean that this etchant slows the step."}], "members": [{"member": "water", "note": "Hydrolysis.", "ωB97M-V": 43.0, "PBE0-D3(BJ)": 42.9, "r²SCAN-D4": 46.2, "LC-ωPBE-D3(BJ)": 43.6, "ωB97M-V in C-PCM": 45.7}, {"member": "OH⁻", "note": "Hydrolysis.", "ωB97M-V": 40.4, "PBE0-D3(BJ)": 48.5, "r²SCAN-D4": 42.5, "LC-ωPBE-D3(BJ)": 45.0, "ωB97M-V in C-PCM": 34.4}, {"member": "H₃O⁺ (hydrolysis)", "note": "Hydrolysis. Its record lists a doubt.", "ωB97M-V": 42.1, "PBE0-D3(BJ)": 38.0, "r²SCAN-D4": 43.1, "LC-ωPBE-D3(BJ)": 42.0, "ωB97M-V in C-PCM": 50.8}, {"member": "HF", "note": "Binding first.", "ωB97M-V": 56.6, "PBE0-D3(BJ)": 50.4, "r²SCAN-D4": 53.3, "LC-ωPBE-D3(BJ)": 55.2, "ωB97M-V in C-PCM": 57.5}, {"member": "F⁻", "note": "Binding first.", "ωB97M-V": 42.3, "PBE0-D3(BJ)": 35.2, "r²SCAN-D4": 39.6, "LC-ωPBE-D3(BJ)": 39.7, "ωB97M-V in C-PCM": 56.8}, {"member": "HF₂⁻", "note": "Binding first.", "ωB97M-V": 56.9, "PBE0-D3(BJ)": 43.7, "r²SCAN-D4": 47.2, "LC-ωPBE-D3(BJ)": 51.9, "ωB97M-V in C-PCM": 71.4}, {"member": "H₃PO₄", "note": "Binding first. Its record lists a doubt.", "ωB97M-V": 51.8, "PBE0-D3(BJ)": 43.1, "r²SCAN-D4": 46.7, "LC-ωPBE-D3(BJ)": 44.3, "ωB97M-V in C-PCM": 85.0}], "agreement": {"margin": 4.0, "all methods": {"on_each_member's_sign": {"agree": 7, "disagree": 0}, "on_each_pair's_order": {"agree": 5, "disagree": 10, "too_close_to_tell": 6}}, "PBE0-D3(BJ) against ωB97M-V": {"on_each_member's_sign": {"agree": 7, "disagree": 0}, "on_each_pair's_order": {"agree": 8, "disagree": 2, "too_close_to_tell": 11}, "mean_difference": -4.47, "mean_absolute_difference_as_percent_of_the_mean_size": 14.3, "mean_absolute_difference_in_changes_between_members_as_percent_of_their_mean_size": 95.6}, "r²SCAN-D4 against ωB97M-V": {"on_each_member's_sign": {"agree": 7, "disagree": 0}, "on_each_pair's_order": {"agree": 10, "disagree": 0, "too_close_to_tell": 11}, "mean_difference": -2.07, "mean_absolute_difference_as_percent_of_the_mean_size": 8.1, "mean_absolute_difference_in_changes_between_members_as_percent_of_their_mean_size": 65.2}, "LC-ωPBE-D3(BJ) against ωB97M-V": {"on_each_member's_sign": {"agree": 7, "disagree": 0}, "on_each_pair's_order": {"agree": 11, "disagree": 0, "too_close_to_tell": 10}, "mean_difference": -1.63, "mean_absolute_difference_as_percent_of_the_mean_size": 6.5, "mean_absolute_difference_in_changes_between_members_as_percent_of_their_mean_size": 56.8}, "ωB97M-V in C-PCM against ωB97M-V": {"on_each_member's_sign": {"agree": 7, "disagree": 0}, "on_each_pair's_order": {"agree": 11, "disagree": 2, "too_close_to_tell": 8}, "mean_difference": 9.79, "mean_absolute_difference_as_percent_of_the_mean_size": 24.2, "mean_absolute_difference_in_changes_between_members_as_percent_of_their_mean_size": 178.0}}}, {"quantity": "the path's highest free energy above the separate reactants at 25 °C, in kJ/mol", "methods_and_checks": ["Each cluster is a free molecule, whose name gives the bond that breaks after a dash, or as atoms 1 and 2 of its SMILES, and one step's rate isn't a film's etch rate. The functionals' values are def2-TZVPD single points by PySCF 2.15.1, in SMD water unless another continuum is named, on B3LYP-D4's structures, which a learned potential proposed, and with B3LYP-D4's vibrations. Any CCSD(T) is Psi4 1.11's DLPNO, with MP2's correction to the basis limit and ωB97M-V's solvation. The separate reactants are the cluster alone, and the etchant with its waters, each at 1 mol/L but for water, which is pure. Every method's barrier is along the path whose top is the lowest found by ωB97M-V, though it may start from a minimum beside that path, and every method's highest free energy is on that same path, which needn't be the lowest by the other methods. These calculations missed their check against measurements. ωB97M-V's barriers are 13 kJ/mol (17%) off on average for molecules in water, and order 49 of 53 clearly different pairs rightly, but its differences are about as far off as the measured ones are large. Against films' etch rates it's 27 kJ/mol (30%) off for Si, Ge and their compounds, and 44 (54%) too low for metals' oxides. It orders only 24 of 35 clear pairs of films rightly, and wrongly makes nitride faster than silica in dilute HF, and Ge slower than Si in H₂O₂.", "A metal starts with at most four neighbours here, fewer than it has in many solids, and so may react far more easily than its film. Its levels include its uptake of water, which is taken to be fast, so they aren't like for like with a nonmetal's. It can take up only the case's own few waters, which it shares with any second metal, so it may still have too few.", {"for": ["OH⁻", "H₃O⁺ (hydrolysis)"], "about": "Water's own path also runs in such a bath, so a barrier above water's doesn't mean that this etchant slows the step."}], "members": [{"member": "water", "ωB97M-V": -11.2, "PBE0-D3(BJ)": 6.2, "r²SCAN-D4": -15.2, "LC-ωPBE-D3(BJ)": -11.4, "ωB97M-V in C-PCM": -42.5}, {"member": "OH⁻", "ωB97M-V": -80.7, "PBE0-D3(BJ)": -68.9, "r²SCAN-D4": -83.6, "LC-ωPBE-D3(BJ)": -76.0, "ωB97M-V in C-PCM": -132.9}, {"member": "H₃O⁺ (hydrolysis)", "ωB97M-V": 7.9, "PBE0-D3(BJ)": 26.4, "r²SCAN-D4": 9.4, "LC-ωPBE-D3(BJ)": 6.9, "ωB97M-V in C-PCM": -14.2}, {"member": "HF", "ωB97M-V": -16.1, "PBE0-D3(BJ)": 2.3, "r²SCAN-D4": -20.3, "LC-ωPBE-D3(BJ)": -15.5, "ωB97M-V in C-PCM": -48.4}, {"member": "F⁻", "ωB97M-V": -24.1, "PBE0-D3(BJ)": -22.8, "r²SCAN-D4": -45.0, "LC-ωPBE-D3(BJ)": -21.3, "ωB97M-V in C-PCM": -69.5}, {"member": "HF₂⁻", "ωB97M-V": -39.5, "PBE0-D3(BJ)": -27.5, "r²SCAN-D4": -51.9, "LC-ωPBE-D3(BJ)": -36.9, "ωB97M-V in C-PCM": -88.7}, {"member": "H₃PO₄", "ωB97M-V": -3.3, "PBE0-D3(BJ)": 4.4, "r²SCAN-D4": -13.6, "LC-ωPBE-D3(BJ)": -14.7, "ωB97M-V in C-PCM": -14.3}], "agreement": {"margin": 4.0, "all methods": {"on_each_member's_sign": {"agree": 3, "disagree": 3, "too_close_to_tell": 1}, "on_each_pair's_order": {"agree": 17, "disagree": 0, "too_close_to_tell": 4}}, "PBE0-D3(BJ) against ωB97M-V": {"on_each_member's_sign": {"agree": 4, "disagree": 1, "too_close_to_tell": 2}, "on_each_pair's_order": {"agree": 18, "disagree": 0, "too_close_to_tell": 3}, "mean_difference": 12.4, "mean_absolute_difference_as_percent_of_the_mean_size": 47.6, "mean_absolute_difference_in_changes_between_members_as_percent_of_their_mean_size": 22.4}, "r²SCAN-D4 against ωB97M-V": {"on_each_member's_sign": {"agree": 6, "disagree": 0, "too_close_to_tell": 1}, "on_each_pair's_order": {"agree": 20, "disagree": 0, "too_close_to_tell": 1}, "mean_difference": -7.6, "mean_absolute_difference_as_percent_of_the_mean_size": 30.7, "mean_absolute_difference_in_changes_between_members_as_percent_of_their_mean_size": 26.3}, "LC-ωPBE-D3(BJ) against ωB97M-V": {"on_each_member's_sign": {"agree": 6, "disagree": 0, "too_close_to_tell": 1}, "on_each_pair's_order": {"agree": 19, "disagree": 0, "too_close_to_tell": 2}, "mean_difference": -0.271, "mean_absolute_difference_as_percent_of_the_mean_size": 12.7, "mean_absolute_difference_in_changes_between_members_as_percent_of_their_mean_size": 16.7}, "ωB97M-V in C-PCM against ωB97M-V": {"on_each_member's_sign": {"agree": 5, "disagree": 1, "too_close_to_tell": 1}, "on_each_pair's_order": {"agree": 20, "disagree": 0, "too_close_to_tell": 1}, "mean_difference": -34.8, "mean_absolute_difference_as_percent_of_the_mean_size": 133.2, "mean_absolute_difference_in_changes_between_members_as_percent_of_their_mean_size": 54.7}}}, {"quantity": "the free energy of the whole reaction with the neutral reagent, between separate molecules with no explicit water at 25 °C, in kJ/mol", "methods_and_checks": ["Each cluster is a free molecule, whose name gives the bond that breaks after a dash, or as atoms 1 and 2 of its SMILES, and one step's rate isn't a film's etch rate. The functionals' values are def2-TZVPD single points by PySCF 2.15.1, in SMD water unless another continuum is named, on B3LYP-D4's structures, which a learned potential proposed, and with B3LYP-D4's vibrations. Any CCSD(T) is Psi4 1.11's DLPNO, with MP2's correction to the basis limit and ωB97M-V's solvation. The separate reactants are the cluster alone, and the etchant with its waters, each at 1 mol/L but for water, which is pure.", "Against eight measured equilibria, ωB97M-V's net reactions are 28 kJ/mol (109%) too favourable for the four in which HF replaces a borate's OH, and 6 (47%) off on average for the rest.", {"for": ["HF"], "about": "Against the NBS tables (Wagman et al., J. Phys. Chem. Ref. Data 11, Suppl. 2, 1982), ωB97M-V in SMD hydrates a lone HF 14 kJ/mol (43%) too weakly, and a water 4 kJ/mol (16%) too strongly, which by itself makes the side with HF too high."}], "members": [{"member": "water", "ωB97M-V": 1.2, "PBE0-D3(BJ)": 3.6, "r²SCAN-D4": 1.2, "LC-ωPBE-D3(BJ)": 4.3, "CCSD(T)": 12.2, "ωB97M-V in C-PCM": -3.8}, {"member": "HF", "ωB97M-V": -12.1, "PBE0-D3(BJ)": -7.8, "r²SCAN-D4": -14.9, "LC-ωPBE-D3(BJ)": -10.4, "CCSD(T)": 1.3, "ωB97M-V in C-PCM": -11.5}, {"member": "H₃PO₄", "ωB97M-V": 14.0, "PBE0-D3(BJ)": 14.7, "r²SCAN-D4": 15.7, "LC-ωPBE-D3(BJ)": 13.2, "CCSD(T)": 20.1, "ωB97M-V in C-PCM": 14.7}], "agreement": {"margin": 4.0, "all methods": {"on_each_member's_sign": {"agree": 1, "disagree": 0, "too_close_to_tell": 2}, "on_each_pair's_order": {"agree": 3, "disagree": 0}}, "PBE0-D3(BJ) against ωB97M-V": {"on_each_member's_sign": {"agree": 2, "disagree": 0, "too_close_to_tell": 1}, "on_each_pair's_order": {"agree": 3, "disagree": 0}, "mean_difference": 2.47, "mean_absolute_difference_as_percent_of_the_mean_size": 27.1, "mean_absolute_difference_in_changes_between_members_as_percent_of_their_mean_size": 13.8}, "r²SCAN-D4 against ωB97M-V": {"on_each_member's_sign": {"agree": 2, "disagree": 0, "too_close_to_tell": 1}, "on_each_pair's_order": {"agree": 3, "disagree": 0}, "mean_difference": -0.367, "mean_absolute_difference_as_percent_of_the_mean_size": 16.5, "mean_absolute_difference_in_changes_between_members_as_percent_of_their_mean_size": 17.2}, "LC-ωPBE-D3(BJ) against ωB97M-V": {"on_each_member's_sign": {"agree": 2, "disagree": 0, "too_close_to_tell": 1}, "on_each_pair's_order": {"agree": 3, "disagree": 0}, "mean_difference": 1.33, "mean_absolute_difference_as_percent_of_the_mean_size": 20.5, "mean_absolute_difference_in_changes_between_members_as_percent_of_their_mean_size": 14.9}, "CCSD(T) against ωB97M-V": {"on_each_member's_sign": {"agree": 1, "disagree": 0, "too_close_to_tell": 2}, "on_each_pair's_order": {"agree": 3, "disagree": 0}, "mean_difference": 10.2, "mean_absolute_difference_as_percent_of_the_mean_size": 111.7, "mean_absolute_difference_in_changes_between_members_as_percent_of_their_mean_size": 28.0}, "ωB97M-V in C-PCM against ωB97M-V": {"on_each_member's_sign": {"agree": 2, "disagree": 0, "too_close_to_tell": 1}, "on_each_pair's_order": {"agree": 3, "disagree": 0}, "mean_difference": -1.23, "mean_absolute_difference_as_percent_of_the_mean_size": 23.1, "mean_absolute_difference_in_changes_between_members_as_percent_of_their_mean_size": 21.8}}}]}